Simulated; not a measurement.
{"formula": "PtTe", "space_group": "R-3m", "property": "relaxed structure and ground state", "method": {"name": "r²SCAN+rVV10", "program": "dft", "spin_orbit_shift_from": {"band gap": "r²SCAN+rVV10+SOC", "formation energy": "r²SCAN+rVV10+SOC"}, "in_general": "The crystal is relaxed with density functional theory in a plane-wave PAW code, using r²SCAN+rVV10, with spin. That is r²SCAN, a meta-GGA functional, with the nonlocal rVV10 term for dispersion forces. DFT starts from a learned potential's guess (PET-MAD or PET-OMat) where that lies near the starting structure, and from the starting structure too where the guess goes far. A few collinear magnetic orders are tried wherever a moment survives, and the relaxation keeps the starting symmetry unless such an order lowers it. All this is at 0 K, for perfectly ordered crystals, without zero-point energy, spin–orbit coupling or a Hubbard U."}, "structure": {"cell": {"a": 3.964, "c": 20.212}, "sites": [["Pt", "6c", 0, 0, 0.1301], ["Te", "6c", 0, 0, 0.4024]], "relaxed_in": "r²SCAN+rVV10", "starting_structure": "a measured one from the Crystallography Open Database", "before_relaxation": {"space_group": "R-3m", "cell": {"a": 3.963, "c": 19.98}, "sites": [["Pt", "6c", 0, 0, 0.13], ["Te", "6c", 0, 0, 0.402]]}}, "values": {"volume_Å3_per_atom": 22.92, "density_g_per_cm3": 11.69, "formation_energy_eV_per_atom": -0.367, "cohesive_energy_eV_per_atom": 4.68, "band_gap_eV": 0.0, "formation_energy_with_spin_orbit_eV_per_atom": -0.34, "band_gap_with_spin_orbit_eV": 0.0, "magnetic_order": "none"}, "measured": ["Measured at an unlisted temperature: a = 3.963 Å and c = 19.980 Å (Zeitschrift für Kristallographie 193, 217, 1990; COD 8104022). The relaxed volume is 1.2% larger. In the measured cell, the relaxed fractional coordinates put every atom within 0.01 Å of its measured place."], "notes_on_the_results": {"notes": ["Relaxed PtTe: space group R-3m, 4 atoms in the primitive cell, 22.92 Å³ per atom, 11.69 g/cm³", "Neighbours: Pt has 3 Te at 2.60 Å and 3 Pt at 2.72 Å. Te has 3 Pt at 2.60 Å.", "The strongest bonds, judged by their lengths, form layers, and the shortest contact between those is Te–Te at 3.61 Å.", "Formation energy: −0.367 eV per atom, from fcc Pt (space group Fm-3m) and trigonal Te (space group P3_121).", "Magnetism: no moments. No lower state came from starting with parallel spins.", "Band gap (r²SCAN+rVV10): none, so it is a metal. The density of states at the Fermi level, averaged over about 0.1 eV, is 0.44 per eV per atom.", "In r²SCAN+rVV10 it is a metal with spin–orbit coupling and without it. The coupling raises the density of states at the Fermi level by 0.01 per eV per atom, to 0.45.", "In r²SCAN+rVV10 the coupling raises the formation energy by 0.027 eV per atom, to −0.340."]}, "run_times": {"this_calculation": ["r²SCAN+rVV10 single point, 4 runs (4 atoms): from 4 s (108 k-points, spin-polarised) to 7 s (392 k-points, spin-polarised, light settings) on 4 vCPUs (Intel Xeon 6975P-C), summing to 20 s.", "r²SCAN+rVV10 relaxation, 2 runs (4 atoms, 6 steps): 12 s (500 k-points) and 33 s (2,704 k-points) on 4 vCPUs (Intel Xeon 6975P-C).", "r²SCAN+rVV10 single point with band energies (4 atoms, 500 k-points, bands at 266 k-points): 10 s on 4 vCPUs (Intel Xeon 6975P-C).", "r²SCAN+rVV10 single point with density of states (4 atoms, 1,728 k-points): 12 s on 4 vCPUs (Intel Xeon 6975P-C).", "r²SCAN+rVV10+SOC single point with density of states (4 atoms, 1,728 k-points): 10 s on 16 vCPUs (AMD EPYC).", "Together these used 8.5 vCPU-minutes."]}}